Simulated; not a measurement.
{"formula": "Na3H2Cl", "space_group": "P-3m1", "property": "relaxed structure and formation energy", "method": {"name": "r²SCAN", "program": "dft", "known_error": "On compounds other than oxides and halides in our tests, it missed measured formation enthalpies by 0.06 eV per atom and volumes by 1.6% on average. Its competing phases and elements may have used any of our builds. Put on one zero, their energies agreed within 0.13 meV per atom in nine of ten, but about one magnetic run in fifty ended in another state."}, "notes": ["A learned potential took the relaxation's first steps, and DFT finished it. No distortion of lower symmetry was looked for, except any that an order of spins or orbitals brings, so the crystal may be unstable against one.", "The hull is built from a list of measured and predicted phases of these elements, in the same method. Most of those were relaxed by a learned potential and then loosely by DFT, which in a few left the potential's cell as it was.", "The formation energy leaves out zero-point energy, which matters with so much hydrogen.", "A label such as Na1 counts that element's sites, in the structure's order.", "The formation energy is relative to bcc Na, H₂ molecules and Cl₂ molecules.", "Our list of phases has no other structure of this formula, so none was compared.", "The gap in r²SCAN is typically 20 to 30% too narrow, by our tests."], "values": {"formation_energy_eV_per_atom": -0.853, "energy_above_hull_meV_per_atom": 38, "cohesive_energy_eV_per_atom": 2.39, "band_gap_eV": 4.59, "gap_is_direct": false, "least_direct_gap_eV": 4.77, "density_g_per_cm3": 1.73, "volume_Å3_per_atom": 16.98, "magnetic_order": "none", "dimensions_of_bonding": 3, "is_polar": false, "nearest_neighbours_Å": {"Na–H": 2.5, "Na–Cl": 2.72}, "neighbours": {"Na1": "6 H at 2.50 Å [NaH₆ octahedron, angles 87 to 93°]", "Na2": "3 H at 2.50 Å and 3 Cl at 2.72 Å [NaH₃Cl₃ octahedron, uneven bonds, angles 84 to 93°]", "H": "6 Na at 2.50 Å", "Cl": "6 Na at 2.72 Å"}, "shortest_distances_of_other_pairs_Å": {"Na–Na": 3.43}, "lowest_mixture_of_other_formulas": [{"formula": "NaH", "space_group": "Fm-3m", "share_of_atoms": 0.667, "formation_energy_eV_per_atom": -0.288, "structure_is_from": "the Materials Project"}, {"formula": "NaCl", "space_group": "Fm-3m", "share_of_atoms": 0.333, "formation_energy_eV_per_atom": -2.098, "structure_is_from": "the Materials Project"}], "energy_above_that_mixture_meV_per_atom": 38}, "structure": {"cell": {"a": 3.637, "c": 8.894}, "sites": [["Na", "1a", 0, 0, 0], ["Na", "2d", "1/3", "2/3", 0.3056], ["H", "2d", "1/3", "2/3", 0.8477], ["Cl", "1b", 0, 0, 0.5]], "relaxed_in": "r²SCAN", "before_relaxation": {"source": "a calculated one from the Open Quantum Materials Database", "space_group": "P-3m1", "cell": {"a": 3.631, "c": 8.896}, "sites": [["Na", "1a", 0, 0, 0], ["Na", "2d", "1/3", "2/3", 0.3039], ["H", "2d", "1/3", "2/3", 0.8486], ["Cl", "1b", 0, 0, 0.5]]}}, "notes_on_the_results": {"notes": ["Through its 6 H, Na1 shares edges with 12 Na, and corners with 6 Na (Na–H–Na 180°). Through its 3 H and 3 Cl, Na2 shares edges with 12 Na, and corners with 6 Na (Na–H/Cl–Na 180°).", "The relaxed crystal is itself among the listed phases, one from OQMD.", "No moments survive from a start with parallel spins.", "The band gap is indirect, from a point near k = (0.25, 0.31, 0.34) to M. The least direct gap lies at a point near k = (0, 0.48, 0.16). Here k is in the reciprocal axes of the conventional cell."]}, "run_times": {"relaxation_and_ground_state": ["The learned potential PET-MAD, first guess at the structure, which DFT may not use (6 atoms): 16 s on 4 vCPUs (AMD EPYC).", "r²SCAN single point (6 atoms, 144 k-points, spin-polarised): 7 s on 4 vCPUs (Intel Xeon).", "r²SCAN relaxation, 2 runs (6 atoms): 9 s (144 k-points, 6 steps) and 10 s (450 k-points, 2 steps) on 4 vCPUs (Intel Xeon).", "r²SCAN single point with band energies, 3 runs (6 atoms, 144 k-points): from 9 s (bands at 54 k-points) to 13 s (bands at 101 k-points) on 4 vCPUs (Intel Xeon), summing to 31 s.", "Together these used 4.9 vCPU-minutes."]}}